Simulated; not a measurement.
{"formula": "Pb2O(CO3)", "space_group": "P2_12_12_1", "property": "refractive index and optical absorption", "method": {"name": "r²SCAN with spin–orbit coupling, by independent particles, with the shift that would give HSE06's gap without the coupling, and without excitons, local fields or phonons", "program": "dft", "known_error": "In our tests it missed 15 measured gaps of compounds of Tl, Pb or Bi by 0.4 eV on average, mostly too low, and eight refractive indices were 4% too high."}, "notes": ["Each transition is smeared by 0.1 eV, which limits how well an onset is placed.", "Local fields, which are strong in a molecule or a molecular ion, would lower the index most along its bonds, and can halve the birefringence, though they hardly changed a carbonate's.", "The remaining notes are on the crystal's structure and ground state.", "The gap in r²SCAN is typically 20 to 30% too narrow, by our tests.", "With spin–orbit coupling a gap in r²SCAN is usually too narrow, so it needn't be nearer the real one than the gap without."], "structure": {"cell": {"a": 5.154, "b": 9.412, "c": 9.29}, "sites": [["Pb", "4a", 0.0116, 0.0479, 0.0745], ["Pb", "4a", 0.0454, 0.2393, 0.6536], ["C", "4a", 0.0093, 0.5037, 0.1069], ["O", "4a", 0.0159, 0.4933, 0.9676], ["O", "4a", 0.0429, 0.8172, 0.0683], ["O", "4a", 0.2072, 0.9997, 0.3264], ["O", "4a", 0.2237, 0.517, 0.1768]], "relaxed_in": "r²SCAN", "starting_structure": "a measured one from the Crystallography Open Database"}, "values": {"refractive_index_at_long_wavelengths": 2.06, "electronic_permittivity": 4.25, "refractive_index_at_589_nm": 2.13, "refractive_index_at_589_nm_by_polarisation": {"along a": 2.19, "along b": 2.03, "along c": 2.18}, "birefringence_at_long_wavelengths": 0.135, "birefringence_at_589_nm": 0.155, "abbe_number": 21, "onset_of_direct_absorption_at_1_per_μm_eV": 4.29, "onset_above_band_gap_eV": 0.09, "onset_of_direct_absorption_at_10_per_μm_eV": 4.53, "direct_absorption_at_589_nm_per_μm": 0, "efficiency_of_an_ideal_solar_cell_0.5_μm_thick_by_direct_absorption_percent": 0.0}, "ground_state": {"method": "r²SCAN", "program": "dft", "energy_above_hull_meV_per_atom": 0, "magnetic_order": "none"}, "notes_on_the_results": {"notes": ["Every transition is moved up by 0.64 eV, which without the coupling would make the least direct gap 4.57 eV, as in HSE06. The coupling narrows r²SCAN's least direct gap by 0.31 eV, to 3.61 eV, which the shift makes 4.26 eV. It narrows r²SCAN's band gap by 0.32 eV, and the same change turns the 4.51 eV in HSE06 into 4.20 eV.", "Some polarisation reaches 1 per μm at 4.26 eV, and at 4.54 eV all of them do, a spread of 0.28 eV. By axis, it is first reached at 4.35 eV along a, 4.54 eV along b and 4.26 eV along c.", "Up to 11 eV, the mean ε₂, smoothed, has a peak of 6.3 at 5.9 eV.", "Without the coupling, by the same functional and shift, absorption would reach 1 per μm at 4.57 eV, which is 0.06 eV above its band gap of 4.51 eV; the spread between polarisations would be 0.27 eV; the index at 589 nm would be 2.10; the Abbe number would be 23.4; a film's efficiency would be 0.0%."]}, "run_times": {"this_property": ["r²SCAN single point (28 atoms, 24 k-points): 32 s on 4 vCPUs (AMD EPYC).", "r²SCAN single point (28 atoms, 90 k-points): 26 s on 16 vCPUs (AMD EPYC).", "HSE06 single point with band energies (28 atoms, 12 k-points, bands at 8 k-points): 86 s on 16 vCPUs (AMD EPYC).", "r²SCAN+SOC single point with band energies (28 atoms, 24 k-points, with a search for the band edges over many further k-points): 2.0 min on 16 vCPUs (AMD EPYC).", "r²SCAN+SOC single point with independent-particle optics (28 atoms, 45 k-points, 1,215-point k-mesh for the optics, 184 empty bands): 79 min on 32 vCPUs (AMD EPYC).", "r²SCAN single point with independent-particle optics (28 atoms, 45 k-points, 1,215-point k-mesh for the optics, 92 empty bands): 9.7 min on 16 vCPUs (AMD EPYC).", "r²SCAN single point with independent-particle optics (28 atoms, 54 k-points, 92 empty bands): 18 min on 4 vCPUs (AMD EPYC).", "Together these used 47 vCPU-hours."]}}